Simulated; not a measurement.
{"formula": "AlSiP3", "space_group": "Pnma", "property": "point defect", "of": {"defect": "As on P's site", "site": ["P", "4c", 0.1136, 0.25, 0.0878]}, "method": {"name": "r²SCAN supercell at one k-point, searched from several starting structures in PBEsol, corrected for its size, and set against HSE06's band edges", "program": "VASP 6.6.1, with our DFT code for the band edges and the permittivity, and pydefect 0.10.1 for the correction", "known_error": "This sort of defect wasn't checked systematically, but donors' levels deeper than 0.1 eV were 0.4 eV from measured ones on average, and anion vacancies' 0.6 eV; formation energies were 0.5 eV off for Schottky and Frenkel pairs, nearly all in halides, and a like calculation of neutral oxygen vacancies was 0.8 eV off."}, "notes": ["An electron that might trap itself beside it wasn't sought. Only the nearest neighbours are listed, so longer bonds may be left out."], "structure": {"cell": {"a": 5.886, "b": 9.886, "c": 6.114}, "sites": [["Al", "4a", 0, 0, 0], ["Si", "4c", 0.0001, 0.25, 0.4378], ["P", "4c", 0.1136, 0.25, 0.0878], ["P", "8d", 0.1101, 0.0588, 0.6068]], "relaxed_in": "r²SCAN", "starting_structure": "a measured one from the Crystallography Open Database"}, "values": {"host_band_gap_eV": 0.87, "stable_charges": [0], "transition_levels": [], "formation_energy_with_fermi_level_at_valence_band_top_eV": {"0": 0.14}, "formation_energy_with_fermi_level_in_mid_gap_eV": 0.14, "growth_for_these_energies": {"favours_the_defect": "most", "chemical_potentials_from_elements_at_0_K_eV": {"As": 0.0, "P": -0.07}, "in_equilibrium_with": ["the phases into which the crystal would decompose, in its place", "solid SiP₂ from the Materials Project", "solid SiAs₂ from the Materials Project"]}}, "ground_state": {"method": "r²SCAN", "program": "our DFT code", "energy_above_hull_meV_per_atom": 12, "magnetic_order": "none"}, "notes_on_the_results": {"notes": ["Charges from +2 to −2 were calculated, in a supercell of 80 atoms whose images lie 11.8 Å apart. There, at one mean-value k-point, away from Γ, VASP relaxed 16 defect structures with PBEsol, and then, with r²SCAN, the best at each charge that the defect held. A relaxation stops, often at its first step in the second functional, once it is predicted to gain under 4 meV more in the first or 8 meV in the second, and that gain is counted. One that runs out of steps may have up to 50 meV left. The size correction (after Kumagai and Oba) uses a static permittivity of 15 to 22 by axis. Of two sites it is on the one that is lowest at a charge of 0, by 0.16 eV in PBEsol. Its other charges were started only there, and on another site its levels may differ.", "Aligned by the mean electrostatic potential, HSE06's valence-band top lies 0.26 eV below r²SCAN's, and its conduction-band bottom 0.08 eV above r²SCAN's, whose gap is 0.53 eV with the supercell's settings. Unless it is said below, a deep level stays put while those edges move, so its depth changes by that edge's shift.", "The defect is neutral at every Fermi level, with no level in the gap.", "At a charge of 0, it has 2 Si at 2.34 to 2.37 Å and 2 Al at 2.67 Å, where P had 2 Si at 2.24 to 2.28 Å and 2 Al at 2.62 Å.", "These energies put the crystal 12 meV per atom above its competing phases of other formulas, which is within the functional's error, so it is taken as level with them, which narrows the chemical potentials' range or fixes them.", "The remaining notes are on the crystal's structure and ground state.", "At its size, the gap in r²SCAN is typically 20 to 40% too narrow, by our tests, and can be under half the real one."]}, "run_times": {"this_property": ["Our DFT code, r²SCAN single point (20 atoms, 36 k-points): 7 s on 4 vCPUs (AMD EPYC).", "Our DFT code, HSE06 single point with band energies (20 atoms, 75 k-points, bands at 6 k-points): 4.6 min on 16 vCPUs (AMD EPYC).", "Our DFT code, r²SCAN single point with band energies (20 atoms, 75 k-points, bands at 4 k-points): 11 s on 4 vCPUs (AMD EPYC).", "Our DFT code, r²SCAN DFPT Γ-point phonons, permittivity and Born charges with their ground state (20 atoms, 48 k-points, 280-point k-mesh for the density and further k-points of its own for the field's response): 88 s on 16 vCPUs (AMD EPYC).", "pydefect, finite-size charge corrections, 12 runs: 3 s each on 4 vCPUs (AMD EPYC), summing to 36 s.", "Its runs, timed or not, include those on the perfect crystal, and any on an element, but not those behind its hull of competing phases."]}}